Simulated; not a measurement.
{"formula": "ScZrPd2", "space_group": "P4/mmm", "property": "electric field gradients and quadrupole couplings", "method": {"name": "r²SCAN", "program": "our DFT code", "known_error": "In our tests on 74 crystals, none a known magnet or with a U, 83 quadrupole couplings lay typically 10% from the measured ones, but small ones can be far off, and in four salts with nearly degenerate d orbitals Fe's Mössbauer splittings were mostly 1.6 to 3 times too large."}, "notes": ["The gradients are for atoms at rest. Vzz is the tensor's principal value of largest size. A coupling is the size of eQVzz/h, for the isotope's tabulated quadrupole moment Q (Stone, IAEA, INDC(NDS)-0833, 2021).", "The gradient at Pd is what is left of large parts that cancel. In our repeats of gradients over 0.3 × 10²¹ V/m² that passed our other checks, our DFT code's and VASP's sizes differed by over a quarter at 3 of 36 sites of Pd and 12 of 55 of Pt.", "The gradients are those of the magnetic state, whose order, uneven filling of the orbitals or slight distortion can give a site a gradient or an asymmetry that the structure's symmetry forbids. Where it makes a site's atoms differ, the largest is given. An NQR line leaves out the hyperfine field of that order, which would split it."], "caution": "Some of these results are doubtful; see the notes after them.", "values": {"sites": {"Sc": {"Vzz_1e21_V_per_m2": -0.15, "asymmetry": 0.0, "Vzz_axis": "along c", "isotope": "45Sc", "quadrupole_coupling_size_MHz": 0.799, "highest_NQR_line_MHz": 0.171}, "Zr": {"Vzz_1e21_V_per_m2": null}, "Pd": {"Vzz_1e21_V_per_m2": 0.19, "asymmetry": 0.0, "isotope": "105Pd", "quadrupole_coupling_size_MHz": 3.11, "highest_NQR_line_MHz": 0.933}}}, "structure": {"cell": {"a": 3.238, "c": 6.939}, "sites": [["Sc", "1a", 0, 0, 0], ["Zr", "1b", 0, 0, 0.5], ["Pd", "2h", 0.5, 0.5, 0.2363]], "relaxed_in": "r²SCAN", "starting_structure": "a calculated one from the Alexandria database"}, "ground_state": {"method": "r²SCAN", "program": "our DFT code", "energy_above_hull_meV_per_atom": 57, "magnetic_order": "antiferromagnetic", "kind_of_order_is_decided_in_this_method": false}, "notes_on_the_results": {"notes": ["In 10²¹ V/m², Vzz comes out as −0.07 (asymmetry 0.00) at Zr. That isn't given as a value, since it changes much with the k-points.", "At Sc, a coarser mesh of k-points changes the gradient by 8%.", "At Pd, a coarser mesh of k-points may change the gradient by up to a quarter, or by 0.04 × 10²¹ V/m² where it is small.", "The remaining notes are on the crystal's structure and ground state.", "The magnetic order is undecided, since the lowest states are too close to rank with confidence. DFT often gives a metal weak moments that the real one lacks, so this one's may not be real."]}, "run_times": {"this_property": ["Our DFT code, r²SCAN single point with electric field gradients, 2 runs (8 atoms, spin-polarised): 17 s (1,350 k-points) and 81 s (2,592 k-points) on 16 vCPUs."]}}